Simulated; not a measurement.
{"formula": "Y2IrGa3", "space_group": "P6_3/mmc", "property": "plasma frequency and Fermi velocity", "method": {"name": "r²SCAN", "program": "The DFT code and BoltzTraP2 26.3.1", "known_error": "In our tests on 28 metals, its plasma frequencies missed the measured ones by 13% in the median and were mostly too high, most of all in the magnets Fe and FeSn, at 1.7 and 2.6 times the measured."}, "notes": ["BoltzTraP2 interpolated the bands from 198 irreducible k-points. The sums over the Fermi surface are at 300 K, without spin–orbit coupling. The plasma frequency is Drude's, unscreened. All electrons are taken to have one mean free path λ, which isn't calculated. Correlations that make electrons heavier are left out.", "These are the figures of the magnetic order that is given, and can change much with that order."], "caution": "The crystal's structure or ground state is in some doubt; see the notes after the results.", "structure": {"cell": {"a": 5.477, "c": 8.579}, "sites": [["Y", "4f", "1/3", "2/3", 0.0509], ["Ir", "2a", 0, 0, 0], ["Ga", "6h", 0.8347, 0.6694, 0.25]], "relaxed_in": "r²SCAN", "starting_structure": "a calculated one from the Alexandria database"}, "values": {"plasma_frequency_eV": 2.04, "rms_fermi_velocity_1e5_m_per_s": 3.58, "resistivity_times_mean_free_path_1e-16_ohm_m2": 45.3, "lowest_plasma_frequency_eV": 1.86, "highest_plasma_frequency_eV": 2.35, "resistivity_times_mean_free_path_along_best_axis_1e-16_ohm_m2": 38.7, "resistivity_times_mean_free_path_along_worst_axis_1e-16_ohm_m2": 49.5, "spin_polarisation_of_current_percent": -1}, "ground_state": {"method": "r²SCAN", "program": "dft", "energy_above_hull_meV_per_atom": 47, "magnetic_order": "ferromagnetic", "kind_of_order_is_decided_in_this_method": false}, "notes_on_the_results": {"notes": ["The plasma frequency is 1.86 eV in the ab plane and 2.35 along c, with a root mean square of 2.04.", "The resistivity times λ is 49.5 × 10⁻¹⁶ Ω m² in the ab plane and 38.7 along c, with a harmonic mean of 45.3.", "The mean plasma frequency is 1.44 eV for the majority spin and 1.45 eV for the minority spin, which add in squares. In these sums the two spins have 0.12 and 0.11 states per eV and atom, with root-mean-square velocities of 3.49 and 3.68 × 10⁵ m/s. With one relaxation time, the current's spin polarisation is 1%, in favour of the minority spin.", "The remaining notes are on the crystal's structure and ground state.", "Another structure of this formula, one from Alexandria in space group Cm, lies 11 meV per atom below the crystal.", "The magnetic order is undecided, since the lowest states are too close to rank with confidence. DFT often gives a metal weak moments that the real one lacks, so this one's may not be real."]}, "run_times": {"this_property": ["r²SCAN single point with band energies, 5 runs (12 atoms, 486 k-points, spin-polarised): from 11 s (bands at 48 k-points) to 44 s (bands at 320 k-points) on 16 vCPUs, summing to 1.8 min.", "BoltzTraP2, band interpolation and Boltzmann transport, 3 runs (12 atoms, 12 bands): from 3 s (198 irreducible k-points) to 5 s (95 irreducible k-points) on 4 vCPUs (AMD EPYC), summing to 13 s.", "Together these used 29 vCPU-minutes."]}}